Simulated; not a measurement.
{"formula": "CsAgPdBr6", "space_group": "P312", "property": "effective masses", "method": {"name": "r²SCAN+rVV10 without spin–orbit coupling or phonons, as the bare bands' conductivity masses, averaged over each edge's carriers at 300 K", "program": "The DFT code and BoltzTraP2 26.3.1"}, "notes": ["A carrier's mass is the harmonic mean over directions.", "The distance to the next band is the least at one k-point, among the states within 0.1 eV of the edge.", "Coordinates of k are in the reciprocal axes of the conventional cell.", "The remaining notes are on the crystal's structure and ground state.", "r²SCAN+rVV10 puts Cu's and Ag's filled d levels too high, so such a compound's gap is typically 1 to 2 eV too narrow, and can close."], "caution": "Some of these results are doubtful; see the notes after them.", "structure": {"cell": {"a": 6.952, "c": 7.844}, "sites": [["Cs", "1a", 0, 0, 0], ["Ag", "1d", "1/3", "2/3", 0.5], ["Pd", "1f", "2/3", "1/3", 0.5], ["Br", "6l", 0.3835, 0.0356, 0.6848]], "relaxed_in": "r²SCAN+rVV10", "starting_structure": "a calculated one from the Alexandria database"}, "values": {"electron_mass_mₑ": 5.0, "electron_masses_by_direction_mₑ": {"in the ab plane": 4.5, "along c": 6.4}, "electron_density_of_states_mass_mₑ": 7.1, "effective_density_of_conduction_states_at_300_K_per_cm3": 4.7e+20, "conduction_bottom_at": "near k = (0.66, −0.32, 0.1)", "distance_to_the_next_conduction_band_eV": 0.06, "hole_mass_mₑ": 11, "hole_masses_by_direction_mₑ": {"in the ab plane": 11, "along c": 12}, "hole_density_of_states_mass_mₑ": 13, "effective_density_of_valence_states_at_300_K_per_cm3": 1.1e+21, "valence_top_at": "near k = (0.34, 0.33, 0.19)", "distance_to_the_next_valence_band_eV": 0.0}, "ground_state": {"method": "r²SCAN+rVV10", "program": "dft", "energy_above_hull_meV_per_atom": 107, "magnetic_order": "none"}, "notes_on_the_results": {"notes": ["The gap of these bands, 0.54 eV, is well under HSE06's with spin–orbit coupling, 1.34, so their edges may be other states than the real ones, or have other shapes."], "on_the_method": {"known_error": "We have no test on bands as narrow as its electrons' and holes', whose masses depend strongly on the functional, and whose real carriers often hop as small polarons."}}, "run_times": {"this_property": ["r²SCAN+rVV10 single point with band energies, 2 runs (9 atoms, 81 k-points): 20 s (bands at 2 k-points) and 32 s (bands at 33 k-points) on 4 vCPUs (Intel Xeon).", "r²SCAN+rVV10 single point with band energies, 4 runs (9 atoms, 81 k-points): from 11 s (bands at 41 k-points) to 31 s (bands at 320 k-points) on 16 vCPUs, summing to 91 s.", "BoltzTraP2, band interpolation and Boltzmann transport (9 atoms, 4 bands, 220 irreducible k-points): 4 s on 4 vCPUs (AMD EPYC).", "Together these used 28 vCPU-minutes."]}}